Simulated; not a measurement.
{"formula": "ZrAu2Zn6", "space_group": "C2/m", "property": "Bader charges", "method": {"name": "r²SCAN, with Bader's analysis of the density", "program": "our DFT code", "known_error": "In our tests on over 100 crystals, our DFT code's and VASP's mean charges of an element differed by 0.01 e in the median, and by about 0.3 e at most, in perchlorates, where our DFT code's match a calculation with all the electrons."}, "notes": ["A Bader charge is not an oxidation state: in a salt it's usually smaller, and in an alloy it also counts how the atoms share the space.", "Our own script averages the atoms' charges, and gives any maximum of the density on a bond between two like atoms of a non-metal or metalloid to those atoms.", "Electrons between the atoms, as in an electride, count as an atom's unless the density has a maximum there.", "The values leave out spin–orbit coupling."], "caution": "The crystal's structure or ground state is in some doubt; see the notes after the results.", "values": {"mean_charges_e": {"Zr": 1.56, "Au": -1.07, "Zn": 0.1}, "mean_basin_volumes_Å3": {"Zr": 14.4, "Au": 22.3, "Zn": 13.8}}, "structure": {"cell": {"a": 8.404, "b": 4.222, "c": 8.352, "beta": 106.65}, "sites": [["Zr", "2a", 0, 0, 0], ["Au", "4i", 0.2964, 0, 0.7936], ["Zn", "4i", 0.0237, 0, 0.3521], ["Zn", "4i", 0.3387, 0, 0.4629], ["Zn", "4i", 0.3732, 0, 0.1535]], "relaxed_in": "r²SCAN", "starting_structure": "a calculated one from the Alexandria database"}, "ground_state": {"method": "r²SCAN", "program": "our DFT code", "energy_above_hull_meV_per_atom": 65, "magnetic_order": "none"}, "notes_on_the_results": {"notes": ["The remaining notes are on the crystal's structure and ground state.", "Started from a learned potential's guess instead, DFT relaxes the crystal into another form, with space group C2/m and 16.18 Å³ per atom, which is 11 meV per atom lower, and which the energy above the hull doesn't count."]}, "run_times": {"this_property": ["Our DFT code, r²SCAN single point with Bader charges (9 atoms, 648 k-points): 10 s on 16 vCPUs (AMD EPYC)."]}}